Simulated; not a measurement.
{"formula": "K2UI2Cl4", "space_group": "C2/m", "property": "orbital make-up of the electronic states", "method": {"name": "r²SCAN+U (U = 1 eV on uranium), with Löwdin's projections of the states", "program": "dft", "known_error": "We haven't tested it with a U on an f shell, and without a U another choice of orbitals often changes a share by 10 to 60% of itself, and typically moves a centre by 0.1 eV, or by 0.3 for an early metal's d and 0.7 for a metal's p."}, "notes": ["The DFT code projects the states on free atoms' orbitals, made orthogonal by Löwdin's method, and our own script averages over energy, so counts and shares are approximate.", "A shell's centre is the mean energy of the middle 80% of its filled states, over all its element's atoms, and its marks are the means around their 10% and 90% points. Its count includes its share of the bonds, so a formally empty shell has one too.", "Energies are from the valence-band top, and states are counted down to −12 eV, or −17 for K 3p, U 6d, I 5p and Cl 3p. A shell may have gaps between its marks, so its centre is a mean and needn't be a level. Weight in a distant band can pull a mark far out, and the centre too.", "The U lowers the filled states of the shell that it acts on and raises the empty ones, so these figures depend on its size.", "In reality the 5f states of U are much changed by spin–orbit coupling and by correlation, which are left out, so their figures are only a rough guide.", "The shares of the highest filled and the lowest empty state are means over any states that are degenerate with them. Those within 0.3 eV can differ, since a flatter band nearby can outweigh that state.", "The rest of the states lies in shells that aren't named, such as most elements' outer s, or in no orbital, as between the atoms. Most metals' empty p shells aren't projected on, so their neighbours' counts and shares take in part of that weight.", "The d shell of U is wide enough to take in part of the neighbours' states, so its weight in the filled states can be too high.", "These states are calculated without spin–orbit coupling, which would split I 5p.", "The remaining notes are on the crystal's structure and ground state.", "The ground state's moments on uranium are the spins alone, without the orbital moments that spin–orbit coupling brings. The real moments on uranium, and their order, may be quite different, or they may vanish.", "In our tests on UO₂, CeO₂ and CeF₃, the gap in r²SCAN+U was about 1 to 3 eV too narrow (against the measured gaps in Chen and Kaltsoyannis, J. Phys. Chem. C 126, 11426, 2022; Lukens et al., Chemical Science, 2023; and Itoh et al., Journal of Luminescence, 2009).", "With spin–orbit coupling a gap in r²SCAN+U is usually too narrow, so it needn't be nearer the real one than the gap without.", "r²SCAN+U can choose the wrong magnetic order, or give one to a crystal that really has none."], "caution": "The crystal's structure or ground state is in some doubt; see the notes after the results.", "values": {"filled_shells": {"K 3p": {"electrons_per_atom": 6.0, "centre_eV": -12.99, "lower_mark_eV": -13.0, "upper_mark_eV": -13.0}, "U 6d": {"electrons_per_atom": 2.3, "centre_eV": null, "lower_mark_eV": null, "upper_mark_eV": -1.7}, "U 5f": {"electrons_per_atom": 2.8, "centre_eV": -0.93, "lower_mark_eV": -2.5, "upper_mark_eV": -0.1}, "I 5p": {"electrons_per_atom": 5.4, "centre_eV": -1.08, "lower_mark_eV": -2.2, "upper_mark_eV": -0.5}, "Cl 3p": {"electrons_per_atom": 5.4, "centre_eV": -2.73, "lower_mark_eV": -3.7, "upper_mark_eV": -2.0}}, "shares_within_0.3_eV_of_the_valence_band_top_percent": {"U 5f": 59, "I 5p": 34, "Cl 3p": 5, "the rest": 1}, "shares_within_0.3_eV_of_the_conduction_band_bottom_percent": {"U 5f": 93, "Cl 3p": 6, "the rest": 1}, "shares_of_the_highest_filled_state_percent": {"I 5p": 49, "U 5f": 45, "Cl 3p": 6, "the rest": 1}, "shares_of_the_lowest_empty_state_percent": {"U 5f": 93, "Cl 3p": 6, "the rest": 1}, "other_spins_edge_below_the_valence_band_top_eV": 0.51, "other_spins_edge_above_the_conduction_band_bottom_eV": 0.98, "top_and_bottom_have_opposite_spins": false}, "structure": {"cell": {"a": 13.416, "b": 7.419, "c": 8.12, "beta": 123.46}, "sites": [["K", "4i", 0.2462, 0, 0.79], ["U", "2a", 0, 0, 0], ["I", "4i", 0.2574, 0, 0.3602], ["Cl", "8j", 0.0631, 0.2463, 0.844]], "relaxed_in": "r²SCAN+U (U = 1 eV on uranium)", "starting_structure": "a calculated one from the Alexandria database"}, "ground_state": {"method": "r²SCAN+U", "program": "dft", "energy_above_hull_meV_per_atom": 9, "magnetic_order": "ferromagnetic", "kind_of_order_is_decided_in_this_method": false}, "notes_on_the_results": {"notes": ["Part of U 6d lies far down, among the s bands, which pull its lower mark down to −14.6 eV, and can pull its centre too, which comes out at −4.63 eV, so neither is given as a value.", "The highest energy at which K 3p holds most of the states is −12.95 eV, and the next band begins 1.50 eV above that.", "The remaining notes are on the crystal's structure and ground state.", "The magnetic order is undecided, since the lowest states are too close to rank with confidence. The spins lie 7.4 Å or more apart and hardly couple, so they would be paramagnetic at all but the lowest temperatures.", "The gap depends on the order: in r²SCAN+U and on the same k-points, another state, with opposed spins and no net moment, has a gap that is 0.08 eV wider.", "The electrons with a U may settle in several states, and this is the lowest that a search found in this cell."]}, "run_times": {"this_property": ["r²SCAN+U single point with density of states (9 atoms, 4×4×4 k-mesh, 9×9×9 k-mesh for the density of states, spin-polarised): 77 s on 16 vCPUs (Intel Xeon)."]}}